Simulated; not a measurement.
{"formula": "Al5As2PSe3", "space_group": "Pmm2", "property": "band gap", "method": {"name": "HSE06, without phonons or spin–orbit coupling, but for the values that name the coupling", "program": "dft", "known_error": "In our tests on 150 semiconductors to which it gave 1 to 4 eV, HSE06 missed the measured gap by 0.3 eV on average, and was up to about 1 eV too narrow in ionic ones."}, "notes": ["Coordinates of k are in the reciprocal axes of the conventional cell."], "values": {"band_gap_eV": 1.95, "gap_type": "direct", "valence_top_at": "Γ", "conduction_bottom_at": "Γ", "least_direct_gap_eV": 1.95, "band_gap_with_spin_orbit_eV": 1.94}, "structure": {"cell": {"a": 3.923, "b": 11.793, "c": 5.609}, "sites": [["Al", "1a", 0, 0, 0], ["Al", "2g", 0, 0.3412, 0.0043], ["Al", "2h", 0.5, 0.1637, 0.5115], ["As", "2g", 0, 0.1695, 0.2539], ["P", "1c", 0.5, 0, 0.7572], ["Se", "1b", 0, 0.5, 0.2478], ["Se", "2h", 0.5, 0.3379, 0.7401]], "relaxed_in": "r²SCAN", "starting_structure": "a calculated one, made by putting other elements into a structure from the Materials Project or the Crystallography Open Database and relaxing it with the learned potential PET-OMat"}, "ground_state": {"method": "r²SCAN", "program": "dft", "energy_above_hull_meV_per_atom": 6, "band_gap_eV": 1.52, "magnetic_order": "none"}, "notes_on_the_results": {"notes": ["The conduction bands are as low at the zone-boundary point k = (0.5, 0.5, 0), to within 0.01 eV.", "The gap with spin–orbit coupling is HSE06's, less the 0.01 eV that the coupling takes from the gap in r²SCAN on this structure."]}, "run_times": {"this_property": ["HSE06 single point with band energies (11 atoms, 32 k-points, bands at 5 k-points): 19 s on 16 vCPUs (AMD EPYC).", "r²SCAN+SOC single point with band energies (11 atoms, 32 k-points, with a search for the band edges over many further k-points): 53 s on 16 vCPUs (AMD EPYC).", "Together these used 19 vCPU-minutes.", "Of these, the runs added for a study of the band edges with spin–orbit coupling (methods run: r²SCAN+SOC) used 14 vCPU-minutes.", "A calculation may also rest on runs that weren't added for it."]}}